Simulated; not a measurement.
{"formula": "Y5Ru4Sn", "space_group": "P4/mmm", "property": "optical response and colour of a metal", "method": {"name": "r²SCAN", "program": "dft", "known_error": "In our tests on 21 metals, its reflectance near 633 nm missed the measured one by 4 percentage points in the median, but by 19 to 28 in copper, TiN and AuAl₂, and in an earlier test by 38 in VN."}, "notes": ["The spectrum is that of independent particles, without local fields or spin–orbit coupling. The free electrons' damping isn't calculated, but taken as 0.1 eV. The transitions between bands are smeared by 0.1 eV, and their lifetimes, which would smooth peaks and dips, are left out.", "A reflectance is a flat surface's at normal incidence, and the colour is that of its mirror reflection in daylight. They and ε are means over polarisations. The film is free-standing and has that mean ε, and the sunlight is AM1.5G. The sphere is far smaller than the wavelength, and a value for a range is a mean over photon energy. The dip is the lowest clear local minimum from 390 to 750 nm, and its place is only rough.", "The lowest plasmon is taken as the first energy at which ε₁ rises through zero with an ε₂ under 2, or under 5 if that zero is sharp. The strongest peak of energy loss can lie far higher. Over 8 eV ε₁ often grazes zero, so the plasmon can be many eV wide, and another zero could have counted. Its energy hasn't been tested against measurement."], "values": {"unscreened_plasma_energy_of_free_electrons_eV": 5.13, "least_unscreened_plasma_energy_over_polarisations_eV": 3.16, "polarisation_of_plasmon_and_onset": "across c", "lowest_plasmon_eV": 11.8, "interband_onset_eV": null, "reflectance_percent": {"450 nm": 42, "550 nm": 45, "633 nm": 53, "650 nm": 54}, "permittivity_at_633_nm": {"ε1": -2.5, "ε2": 15}, "dip_in_reflectance": {"wavelength_nm": 460, "reflectance_percent": 42}, "interband_ε2": {"0.5 eV": 54, "0.75 eV": 30, "1 eV": 35, "1.25 eV": 21, "1.5 eV": 17, "2 eV": 14, "3 eV": 13, "5 eV": 8.0}, "plasmonic_quality_−ε1/ε2_at_633_nm": 0.17, "colour_CIELAB": {"L*": 74, "a*": 5, "b*": 4, "C*": 7}, "sunlight_absorbed_by_an_opaque_piece_percent": 42, "daylight_through_a_10_nm_film_percent": 34, "width_of_hyperbolic_range_eV": 0.0, "absorption_of_a_small_sphere_in_water_um2_per_um3": {"400 to 700 nm": 17, "700 to 1350 nm": 6.4}, "mean_interband_ε2_from_800_to_2500_nm": 29}, "structure": {"cell": {"a": 3.432, "c": 17.789}, "sites": [["Y", "1a", 0, 0, 0], ["Y", "2g", 0, 0, 0.1885], ["Y", "2g", 0, 0, 0.3753], ["Ru", "2h", 0.5, 0.5, 0.0952], ["Ru", "2h", 0.5, 0.5, 0.2861], ["Sn", "1d", 0.5, 0.5, 0.5]], "relaxed_in": "r²SCAN", "starting_structure": "a calculated one from the Alexandria database"}, "ground_state": {"method": "r²SCAN", "program": "dft", "energy_above_hull_meV_per_atom": 62, "magnetic_order": "none"}, "notes_on_the_results": {"notes": ["The free electrons' plasma energy is 5.13 eV (5.9 across c and 3.2 along c). The plasmon is given for light polarised across c, where the crystal conducts best. That polarisation's ε₁ first rises through zero at 1.58 eV, but with an ε₂ of 20 that is too damped to count as a plasmon. The lowest zero that is sharp, or has little loss, is the plasmon at 11.80 eV.", "Up to 8 eV, the mean ε₂ of the transitions between bands has a local peak of 16 at 4.2 eV. For light polarised across c, the ε₂ of the transitions between bands is already over 1 at 0.3 eV, the lowest energy that is looked at, so no onset is given. A clear window, in which it stays under 1 just above the plasmon, is looked for only where the plasmon lies under 5 eV.", "The absorption of a small sphere of it in water has no strong, clear peak between 0.5 and 5 eV, but rises to 64 μm² per μm³ by 5 eV. The sphere's plasmon needs ε₁ near −3.5 and a small ε₂.", "From 2.17 eV to 2.37 eV, ε₁ is negative for one polarisation and positive for another, and that is the widest of several such stretches. But to count as hyperbolic it has to be larger in size than ε₂ in both, and no such range is 0.05 eV wide. Within that stretch it comes nearest at 2.22 eV, where ε is −1.6 + 14i across c and 1.2 + 8.7i along c."]}, "run_times": {"this_property": ["r²SCAN single point with independent-particle optics (10 atoms, 324 k-points, 162-point k-mesh for the optics, 173 bands, k·p interpolation between the k-points): 3.3 min on 4 vCPUs (Intel Xeon)."]}}